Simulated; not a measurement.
{"formula": "Ca6AgIn2", "space_group": "P4_2/mnm", "property": "optical response and colour of a metal", "method": {"name": "r²SCAN", "program": "dft", "known_error": "In our tests on 21 metals, its reflectance near 633 nm missed the measured one by 4 percentage points in the median, but by 19 to 28 in copper, TiN and AuAl₂, and in an earlier test by 38 in VN."}, "notes": ["The spectrum is that of independent particles, without local fields or spin–orbit coupling. The free electrons' damping isn't calculated, but taken as 0.1 eV. The transitions between bands are smeared by 0.1 eV, and their lifetimes, which would smooth peaks and dips, are left out.", "A reflectance is a flat surface's at normal incidence, and the colour is that of its mirror reflection in daylight. They and ε are means over polarisations. The film is free-standing and has that mean ε, and the sunlight is AM1.5G. The sphere is far smaller than the wavelength, and a value for a range is a mean over photon energy.", "The lowest plasmon is taken as the first energy at which ε₁ rises through zero with an ε₂ under 2, or under 5 if that zero is sharp. The strongest peak of energy loss can lie far higher. Over 8 eV ε₁ often grazes zero, so the plasmon can be many eV wide, and another zero could have counted. Its energy hasn't been tested against measurement."], "structure": {"cell": {"a": 10.251, "c": 5.387}, "sites": [["Ca", "4f", 0.3823, 0.3823, 0], ["Ca", "8i", 0.0343, 0.3015, 0], ["Ag", "2a", 0, 0, 0], ["In", "4g", 0.2876, 0.7124, 0]], "relaxed_in": "r²SCAN", "starting_structure": "a calculated one from the Alexandria database"}, "values": {"unscreened_plasma_energy_of_free_electrons_eV": 1.75, "least_unscreened_plasma_energy_over_polarisations_eV": 1.38, "polarisation_of_plasmon_and_onset": "across c", "lowest_plasmon_eV": 10.27, "interband_onset_eV": null, "reflectance_percent": {"450 nm": 66, "550 nm": 67, "633 nm": 69, "650 nm": 69}, "permittivity_at_633_nm": {"ε1": -12, "ε2": 13}, "interband_ε2": {"0.5 eV": 59, "0.75 eV": 53, "1 eV": 56, "1.25 eV": 35, "1.5 eV": 25, "2 eV": 12, "3 eV": 3.2, "5 eV": 3.7}, "plasmonic_quality_−ε1/ε2_at_633_nm": 0.92, "colour_CIELAB": {"L*": 86, "a*": 1, "b*": 2, "C*": 2}, "sunlight_absorbed_by_an_opaque_piece_percent": 34, "daylight_through_a_10_nm_film_percent": 39, "width_of_hyperbolic_range_eV": 0.0, "absorption_of_a_small_sphere_in_water_um2_per_um3": {"400 to 700 nm": 40, "700 to 1350 nm": 4.4}, "mean_interband_ε2_from_800_to_2500_nm": 45}, "ground_state": {"method": "r²SCAN", "program": "dft", "energy_above_hull_meV_per_atom": 15, "magnetic_order": "none"}, "notes_on_the_results": {"notes": ["The free electrons' plasma energy is 1.75 eV (1.9 across c and 1.4 along c). The plasmon is given for light polarised across c, where the crystal conducts best. That polarisation's ε₁ first rises through zero at 0.17 eV, but with an ε₂ of 81 that is too damped to count as a plasmon. The lowest zero that is sharp, or has little loss, is the plasmon at 10.27 eV.", "Up to 8 eV, the mean ε₂ of the transitions between bands has local peaks of 63 at 0.4 eV and 4.1 at 4.4 eV. For light polarised across c, the ε₂ of the transitions between bands is already over 1 at 0.3 eV, the lowest energy that is looked at, so no onset is given. A clear window, in which it stays under 1 just above the plasmon, is looked for only where the plasmon lies under 5 eV.", "Between 0.5 and 5 eV, a small sphere of it in water absorbs with its most prominent peak at 3.08 eV, where its cross-section for each volume is 99 μm² per μm³ and ε is −3.3 + 2.9i for the polarisation that absorbs most. The sphere's plasmon needs ε₁ near −3.5 and a small ε₂.", "From 4.17 eV to 4.32 eV, ε₁ is negative for one polarisation and positive for another. But to count as hyperbolic it has to be larger in size than ε₂ in both, and no such range is 0.05 eV wide. Within that stretch it comes nearest at 4.24 eV, where ε is 0.17 + 3.6i across c and −0.58 + 3.8i along c."]}, "run_times": {"this_property": ["r²SCAN single point with independent-particle optics (18 atoms, 108 k-points, 318 bands, k·p interpolation between the k-points): 4.1 min on 4 vCPUs (AMD EPYC)."]}}